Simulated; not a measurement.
{"formula": "HgCl2", "space_group": "Pnma", "property": "orbital make-up of the electronic states", "method": {"name": "r²SCAN+rVV10, with Löwdin's projections of the states", "program": "our DFT code", "known_error": "In our tests on 61 crystals, our DFT code and VASP agreed within 0.05 eV on a centre and 1 point on a share nine times in ten, but another choice of orbitals often changes a share by 10 to 60% of itself, and typically moves a centre by 0.1 eV, or by 0.3 for an early metal's d and 0.7 for a metal's p."}, "notes": ["Our DFT code projects the states on free atoms' orbitals, made orthogonal by Löwdin's method, and our own script averages over energy, so counts and shares are approximate.", "A shell's centre is the mean energy of the middle 80% of its filled states, over all its element's atoms, and its marks are the means around their 10% and 90% points. Its count includes its share of the bonds, so a formally empty shell has one too.", "Energies are from the valence-band top, and states are counted down to −17 eV. A shell may have gaps between its marks, so its centre is a mean and needn't be a level. Weight in a distant band can pull a mark far out, and the centre too.", "The shares of the highest filled and the lowest empty state are means over any states that are degenerate with them. Those within 0.3 eV can differ, since a flatter band nearby can outweigh that state.", "These states are calculated without spin–orbit coupling, which would split Hg 5d.", "The remaining notes are on the crystal's structure and ground state.", "In a crystal of molecules, the gap in r²SCAN+rVV10 was typically 35 to 45% narrower than by G₀W₀ in our tests."], "caution": "Some of these results are doubtful; see the notes after them.", "structure": {"cell": {"a": 12.642, "b": 5.863, "c": 4.27}, "sites": [["Hg", "4c", 0.1249, 0.25, 0.0463], ["Cl", "4c", 0.2675, 0.25, 0.3831], ["Cl", "4c", 0.4833, 0.25, 0.7941]], "relaxed_in": "r²SCAN+rVV10", "starting_structure": "a measured one from the Crystallography Open Database"}, "values": {"filled_shells": {"Hg 5d": {"electrons_per_atom": 9.9, "centre_eV": -5.23, "lower_mark_eV": -6.1, "upper_mark_eV": -3.8}, "Cl 3p": {"electrons_per_atom": 5.5, "centre_eV": -1.5, "lower_mark_eV": -4.2, "upper_mark_eV": -0.3}}, "shares_within_0.3_eV_of_the_valence_band_top_percent": {"Cl 3p": 92, "Hg 5d": 6, "the rest": 2}, "shares_within_0.3_eV_of_the_conduction_band_bottom_percent": {"Cl 3p": 35, "Hg 5d": 7, "the rest": 58}, "shares_of_the_highest_filled_state_percent": {"Cl 3p": 95, "Hg 5d": 4}, "shares_of_the_lowest_empty_state_percent": {"Cl 3p": 34, "Hg 5d": 8, "the rest": 58}}, "ground_state": {"method": "r²SCAN+rVV10", "program": "our DFT code", "energy_above_hull_meV_per_atom": 0, "magnetic_order": "none"}, "notes_on_the_results": {"notes": ["The rest of the states lies in shells that aren't named, such as most elements' outer s, or in no orbital, as between the atoms. At the conduction-band bottom it is so large that the named shells are a poor description. Most metals' empty p shells aren't projected on, so their neighbours' counts and shares take in part of that weight."]}, "run_times": {"this_property": ["Our DFT code, r²SCAN+rVV10 single point with density of states (12 atoms, 90 k-points, 650-point k-mesh for the density of states): 19 s on 16 vCPUs (AMD EPYC)."]}}